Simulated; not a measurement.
{"formula": "Ti6AgBi", "space_group": "Amm2", "property": "relaxed structure and formation energy", "method": {"name": "r²SCAN", "program": "our DFT code", "known_error": "On alloys and other crystals with few anions or none in our tests, it missed measured formation enthalpies by 0.05 eV per atom and volumes by 1.5% on average. Its competing phases and elements may have used any of our builds. Put on one zero, their energies agreed within 0.13 meV per atom in nine of ten, but about one magnetic run in fifty ended in another state."}, "notes": ["A learned potential took the relaxation's first steps, and DFT finished it. No distortion of lower symmetry was looked for, except any that an order of spins or orbitals brings, so the crystal may be unstable against one.", "The values with spin–orbit coupling rest on a further run, with no atom moved and the spins started along c. All the others leave it out. In our tests on six compounds, our DFT code and VASP differed by 0.01 eV per atom on average in the coupling's effect on the formation energy.", "The hull is built from a list of measured and predicted phases of these elements, in the same method. Most of those were relaxed by a learned potential and then loosely by DFT, which in a few left the potential's cell as it was.", "In our tests the cohesive energies of 22 transition metals missed by 0.4 eV per atom on average, and a compound carries its elements' errors in proportion.", "Without spin–orbit coupling, which lowers free atoms of Tl, Pb, Bi and Po, the cohesive energy is too high.", "The states at the Fermi level are averaged over about 0.1 eV.", "A label such as Ti1 counts that element's sites, in the structure's order.", "The formation energy is relative to ω-Ti (lower in r²SCAN than its usual form), fcc Ag and rhombohedral Bi.", "Our list of phases has no other structure of this formula, so none was compared.", "r²SCAN can give a metal moments that are too large, or that the real one lacks, and can choose the wrong order."], "values": {"formation_energy_eV_per_atom": -0.055, "energy_above_hull_meV_per_atom": 56, "cohesive_energy_eV_per_atom": 4.21, "band_gap_eV": 0.0, "states_at_fermi_level_per_eV_per_atom": 0.72, "unenhanced_sommerfeld_coefficient_mJ_per_K2_per_mol_of_atoms": 1.69, "density_g_per_cm3": 6.91, "volume_Å3_per_atom": 18.14, "magnetic_order": "antiferromagnetic", "kind_of_order_is_decided_in_this_method": true, "net_moment_μB_per_formula_unit": 0.0, "formation_energy_with_spin_orbit_eV_per_atom": -0.039, "band_gap_with_spin_orbit_eV": 0.0, "states_at_fermi_level_with_spin_orbit_per_eV_per_atom": 0.72, "dimensions_of_bonding": 3, "is_polar": true, "nearest_neighbours_Å": {"Ti–Ti": 2.75, "Ti–Ag": 2.83, "Ti–Bi": 2.89}, "neighbours": {"Ti1": "8 Ti (2 at 2.78, 4 at 2.96 and 2 at 3.04 Å), 2 Bi at 3.04 Å and 2 Ag at 3.11 Å", "Ti2": "8 Ti (2 at 2.75, 4 at 2.89 and 2 at 3.08 Å), 2 Ag at 3.11 Å and 2 Bi at 3.12 Å", "Ti3": "8 Ti at 2.78 to 3.19 Å, 2 Ag at 2.83 and 2.98 Å and 2 Bi at 2.92 Å [anticuboctahedron]", "Ti4": "8 Ti at 2.75 to 3.38 Å, 2 Ag at 2.87 Å and 2 Bi at 2.89 and 2.93 Å [anticuboctahedron]", "Ag": "12 Ti at 2.83 to 3.11 Å [anticuboctahedron]", "Bi": "12 Ti at 2.89 to 3.12 Å [anticuboctahedron]"}, "lowest_mixture_of_other_formulas": [{"formula": "Ti3Bi", "space_group": "C2/m", "share_of_atoms": 0.5, "formation_energy_eV_per_atom": -0.189, "structure_is_from": "our own calculations"}, {"formula": "Ti2Ag", "space_group": "I4/mmm", "share_of_atoms": 0.375, "formation_energy_eV_per_atom": -0.043, "structure_is_from": "the Materials Project"}, {"formula": "Ti", "share_of_atoms": 0.125}], "energy_above_that_mixture_meV_per_atom": 56}, "structure": {"cell": {"a": 4.767, "b": 6.198, "c": 9.823}, "sites": [["Ti", "2a", 0, 0, 0], ["Ti", "2b", 0.5, 0, 0.2669], ["Ti", "4d", 0, 0.2427, 0.7313], ["Ti", "4e", 0.5, 0.2273, 0.5462], ["Ag", "2a", 0, 0, 0.4696], ["Bi", "2b", 0.5, 0, 0.8073]], "relaxed_in": "r²SCAN", "before_relaxation": {"source": "a calculated one from the Alexandria database", "space_group": "Amm2", "cell": {"a": 4.779, "b": 6.218, "c": 9.731}, "sites": [["Ti", "2a", 0, 0, 0], ["Ti", "2b", 0.5, 0, 0.2519], ["Ti", "4d", 0, 0.2363, 0.7192], ["Ti", "4e", 0.5, 0.2265, 0.5399], ["Ag", "2a", 0, 0, 0.4562], ["Bi", "2b", 0.5, 0, 0.8025]]}}, "notes_on_the_results": {"notes": ["Against the structure on which the magnetic orders were first compared, the lowest one's relaxation shifts atoms by up to 0.11 Å."]}, "run_times": {"relaxation_and_ground_state": ["The learned potential PET-MAD, first guess at the structure, which DFT may not use (8 atoms): 10 s on 4 vCPUs (AMD EPYC).", "Our DFT code, r²SCAN single point, 9 runs (8 atoms): from 10 s (216 k-points, light settings) to 56 s (216 k-points, spin-polarised, light settings) on 4 vCPUs (AMD EPYC), summing to 3.8 min.", "Our DFT code, r²SCAN single point, 11 runs (spin-polarised): from 16 s to 3.0 min (both of those: 16 atoms, 108 k-points, light settings) on 16 vCPUs, summing to 8.2 min.", "Our DFT code, r²SCAN relaxation, with its SCF unconverged (8 atoms, 256 k-points, spin-polarised, 2 steps): 3.5 min on 16 vCPUs (AMD EPYC).", "Our DFT code, r²SCAN relaxation (8 atoms, 256 k-points, spin-polarised, 7 steps): 14 min on 16 vCPUs (Intel Xeon).", "Our DFT code, r²SCAN single point (8 atoms, 216 k-points, spin-polarised, light settings): 5.5 min on 4 vCPUs (AMD EPYC).", "Our DFT code, r²SCAN relaxation, 2 runs (16 atoms, spin-polarised, 8 steps): 48 s (120 k-points) and 60 s (144 k-points) on 16 vCPUs (AMD EPYC).", "Our DFT code, r²SCAN single point with band energies (16 atoms, 320 k-points, bands at 162 k-points, spin-polarised): 1.7 min on 16 vCPUs (Intel Xeon).", "Our DFT code, r²SCAN single point with density of states (16 atoms, 90 k-points, 720-point k-mesh for the density of states, spin-polarised): 53 s on 16 vCPUs (AMD EPYC).", "Our DFT code, r²SCAN+SOC single point with density of states (16 atoms, 90 k-points, 720-point k-mesh for the density of states): 2.8 min on 16 vCPUs (Intel Xeon).", "Together these used 9.4 vCPU-hours."]}}